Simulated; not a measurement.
{"formula": "TaPtSe5", "space_group": "Cmcm", "property": "optical response and colour of a metal", "method": {"name": "r²SCAN+rVV10", "program": "dft", "known_error": "In our tests on 21 metals, its reflectance near 633 nm missed the measured one by 4 percentage points in the median, but by 19 to 28 in copper, TiN and AuAl₂, and in an earlier test by 38 in VN."}, "notes": ["The spectrum is that of independent particles, without local fields or spin–orbit coupling. The free electrons' damping isn't calculated, but taken as 0.1 eV. The transitions between bands are smeared by 0.1 eV, and their lifetimes, which would smooth peaks and dips, are left out.", "A reflectance is a flat surface's at normal incidence, and the colour is that of its mirror reflection in daylight. They and ε are means over polarisations. The film is free-standing and has that mean ε, and the sunlight is AM1.5G. The sphere is far smaller than the wavelength, and a value for a range is a mean over photon energy.", "Local fields would change ε most for light polarised perpendicular to its layers.", "The lowest plasmon is taken as the first energy at which ε₁ rises through zero with an ε₂ under 2, or under 5 if that zero is sharp. The strongest peak of energy loss can lie far higher. Over 8 eV ε₁ often grazes zero, so the plasmon can be many eV wide, and another zero could have counted. Its energy hasn't been tested against measurement."], "values": {"unscreened_plasma_energy_of_free_electrons_eV": 2.83, "least_unscreened_plasma_energy_over_polarisations_eV": 0.53, "polarisation_of_plasmon_and_onset": "along a", "lowest_plasmon_eV": 9.37, "interband_onset_eV": null, "reflectance_percent": {"450 nm": 42, "550 nm": 41, "633 nm": 42, "650 nm": 42}, "permittivity_at_633_nm": {"ε1": 6.1, "ε2": 12}, "interband_ε2": {"0.5 eV": 20, "0.75 eV": 17, "1 eV": 18, "1.25 eV": 18, "1.5 eV": 12, "2 eV": 12, "3 eV": 8.5, "5 eV": 8.4}, "colour_CIELAB": {"L*": 70, "a*": 1, "b*": 0, "C*": 1}, "sunlight_absorbed_by_an_opaque_piece_percent": 56, "daylight_through_a_10_nm_film_percent": 36, "width_of_hyperbolic_range_eV": 0.42, "absorption_of_a_small_sphere_in_water_um2_per_um3": {"400 to 700 nm": 14, "700 to 1350 nm": 5.7}, "mean_interband_ε2_from_800_to_2500_nm": 17}, "structure": {"cell": {"a": 3.51, "b": 12.692, "c": 14.294}, "sites": [["Pt", "4a", 0, 0, 0], ["Ta", "4c", 0, 0.4947, 0.25], ["Se", "4c", 0, 0.8418, 0.25], ["Se", "8f", 0, 0.1027, 0.1483], ["Se", "8f", 0, 0.3923, 0.0809]], "relaxed_in": "r²SCAN+rVV10", "starting_structure": "a guess, made by putting other elements into another crystal's structure, and relaxing or resizing it with learned potentials"}, "ground_state": {"method": "r²SCAN+rVV10", "program": "dft", "energy_above_hull_meV_per_atom": 24, "magnetic_order": "none"}, "notes_on_the_results": {"notes": ["The free electrons' plasma energy is 2.83 eV (3.9 along a, 0.5 along b and 2.9 along c). The plasmon is given for light polarised along a, where the crystal conducts best. That polarisation's ε₁ first rises through zero at 1.39 eV, but with an ε₂ of 9.7 that is too damped to count as a plasmon. The lowest zero that is sharp, or has little loss, is the plasmon at 9.37 eV.", "Up to 8 eV, the mean ε₂ of the transitions between bands has a local peak of 11 at 4.3 eV. For light polarised along a, the ε₂ of the transitions between bands is already over 1 at 0.3 eV, the lowest energy that is looked at, so no onset is given. A clear window, in which it stays under 1 just above the plasmon, is looked for only where the plasmon lies under 5 eV.", "At 633 nm, by axis, ε is 8.6 + 17i along a, 10 + 3.1i along b and −0.61 + 17i along c. Depending on the polarisation, it reflects 45% along a, 29% along b and 52% along c, a contrast of 23 points.", "Between 0.5 and 5 eV, a small sphere of it in water absorbs with its most prominent peak at 1.45 eV, where its cross-section for each volume is 7.7 μm² per μm³ and ε is 1.4 + 7.8i for the polarisation that absorbs most. By 5 eV that cross-section has risen further, to 51. The sphere's plasmon needs ε₁ near −3.5 and a small ε₂.", "From 0.38 eV to 0.80 eV the crystal is hyperbolic: ε₁ is negative for one polarisation and positive for another, and in both larger in size than ε₂. The loss matters least at 0.60 eV, where ε is −44 + 23i along a, 11 + 2.8i along b and 21 + 38i along c. Its lower end is set by the negative ε₁, and just beyond it ε is −102 + 103i along a. Its upper end is set by the negative ε₁, and just beyond it ε is −14 + 14i along a."]}, "run_times": {"this_property": ["r²SCAN+rVV10 single point with independent-particle optics (14 atoms, 192 k-points, 222 bands, k·p interpolation between the k-points): 75 s on 16 vCPUs (AMD EPYC)."]}}